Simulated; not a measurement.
{"formula": "LiAuThTe3", "space_group": "Cmcm", "property": "band gap", "method": {"name": "HSE06, without phonons or spin–orbit coupling, but for the values that name the coupling", "program": "dft", "known_error": "In our tests on 27 semiconductors to which it gave under 1 eV, HSE06 missed the measured gap by 0.2 eV on average."}, "notes": ["The change that spin–orbit coupling makes to the gap is from HSE06 made self-consistent with it.", "In our tests on 16 gaps under 4 eV, HSE06 with the coupling was 0.2 eV narrower than measured on average, and it can be 1 eV narrower in an ionic crystal.", "Coordinates of k are in the reciprocal axes of the conventional cell."], "values": {"band_gap_eV": 0.98, "gap_type": "direct", "valence_top_at": "zone-boundary point k = (0, 1, 0)", "conduction_bottom_at": "zone-boundary point k = (0, 1, 0)", "least_direct_gap_eV": 0.98, "band_gap_with_spin_orbit_eV": 0.87, "least_direct_gap_with_spin_orbit_eV": 0.87}, "structure": {"cell": {"a": 4.275, "b": 14.851, "c": 11.358}, "sites": [["Li", "4c", 0, 0.1697, 0.25], ["Au", "4c", 0, 0.5259, 0.25], ["Th", "4a", 0, 0, 0], ["Te", "4c", 0, 0.9058, 0.25], ["Te", "8f", 0, 0.3526, 0.565]], "relaxed_in": "r²SCAN+rVV10", "starting_structure": "a calculated one from the Open Quantum Materials Database"}, "ground_state": {"method": "r²SCAN+rVV10", "program": "dft", "energy_above_hull_meV_per_atom": 39, "band_gap_eV": 0.8, "band_gap_with_spin_orbit_eV": 0.71, "magnetic_order": "none"}, "notes_on_the_results": {"notes": ["The valence bands are as high at a point near k = (0, 0.53, 0), to within 0.01 eV."]}, "run_times": {"this_property": ["HSE06 single point with band energies, 2 runs (12 atoms): 8 s (12 k-points, bands at 1 k-point) and 43 s (60 k-points, bands at 3 k-points) on 16 vCPUs.", "HSE06+SOC single point with band energies (12 atoms, 12 k-points, bands at 1 k-point): 73 s on 32 vCPUs (Intel Xeon).", "Together these used 53 vCPU-minutes."]}}